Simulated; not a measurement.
{"formula": "Hf2GaSb3", "space_group": "P-4m2", "property": "surface energy and work function", "of": {"face": "(1 0 1)", "terminations": ["Sb, with Ga at 0.41 Å beneath it as cut", "Sb, with Sb at 0.41 Å and 2 Hf at 1.30 Å beneath it as cut"]}, "method": {"name": "r²SCAN on a slab", "program": "dft", "known_error": "In our r²SCAN tests, work functions were 0.2 eV too low on average and up to 0.7 (37 faces of 16 crystals), and five elements' mean surface energies within 21% of measurement; compounds' are untested."}, "notes": ["The surface stress is rough: in our test on one face of a metal, it went from 0.8 to 1.9 N/m with the mesh and the thickness.", "The cut breaks 13.4 Hf–Sb (2.97 to 2.99 Å), 5.4 Ga–Sb (2.76 Å) and 2.7 Hf–Ga (2.99 Å) bonds per nm², for the two new faces together.", "The slab's two sides differ, so its energy and stress are their means, and any pair of numbers is in the order of the terminations.", "The slab is bare and stoichiometric. A learned potential (PET-OMat) chose its cut and starting positions, from which r²SCAN relaxed it, with its middle held. A reconstruction may have been missed, and no other thickness was tried.", "The values leave out spin–orbit coupling."], "structure": {"cell": {"a": 3.908, "c": 8.686}, "sites": [["Hf", "2g", 0, 0.5, 0.2605], ["Ga", "1a", 0, 0, 0], ["Sb", "1b", 0.5, 0.5, 0], ["Sb", "2g", 0, 0.5, 0.6151]], "relaxed_in": "r²SCAN", "starting_structure": "a calculated one from the Materials Project", "slab": {"atoms": 24, "thickness_A": 14.3, "surface_cell": {"a": 3.91, "b": 9.52, "gamma": 90.0}}}, "values": {"mean_surface_energy_J_per_m2": 1.13, "work_function_eV": [4.7, 4.69], "mean_tensile_surface_stress_averaged_over_directions_N_per_m": 1.4, "outer_atoms_move_out_from_slab_middle_A": [{"Sb": -0.12}, {"Sb": -0.14}]}, "ground_state": {"method": "r²SCAN", "program": "dft", "energy_above_hull_meV_per_atom": 0, "magnetic_order": "none"}, "notes_on_the_results": {"notes": ["Another cut of this face gives 1.13 J/m², as the mean of its two sides."]}, "run_times": {"this_property": ["The learned potential PET-OMat, first guess at the structure, which DFT may not use (6 atoms): 6 s on 4 vCPUs (AMD EPYC).", "The learned potential PET-OMat, screening and relaxations of candidate slabs, 3 runs (at most 112 atoms): from 33 s (1 face) to 2.1 min (12 faces) on 16 vCPUs, summing to 3.2 min.", "r²SCAN relaxation in a fixed cell, 6 runs (cell with vacuum): from 18 s (12 atoms, 100 k-points, 5 steps) to 3.1 min (48 atoms, 25 k-points, 7 steps) on 16 vCPUs (AMD EPYC), summing to 11 min.", "r²SCAN single point, 4 runs: from 26 s (6 atoms, 1,568 k-points) to 84 s (6 atoms, 1,596 k-points) on 4 vCPUs (AMD EPYC), summing to 3.8 min.", "r²SCAN single point, 8 runs: from 29 s (12 atoms, 833 k-points) to 2.6 min (48 atoms, 56 k-points, cell with vacuum) on 16 vCPUs (AMD EPYC), summing to 11 min.", "Together these used 6.8 vCPU-hours.", "These runs were for 6 cuts of its faces together."]}}